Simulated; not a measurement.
{"formula": "LiTiO(AsO4)", "space_group": "Pnma", "property": "elastic stiffness", "method": {"name": "r²SCAN, from the stresses under strains of about 1% with the atoms relaxed, at 0 K", "program": "dft", "known_error": "In our tests of r²SCAN on semiconductors and insulators without moments, the bulk modulus was typically 6% from the measured one (167 crystals), and the shear modulus 4%, mostly too high (57)."}, "notes": ["The constants are the independent ones, in Voigt's notation, with x along a and y in the plane of a and b.", "The first three moduli are a polycrystal's, as Hill's means of Reuss's and Voigt's bounds, and they give the sound speeds and the Debye temperature. The hydrostatic bulk modulus is a single crystal's, in the limit of zero pressure. The minimum conductivity is Cahill's estimate of what vibrations alone would carry in the same solid fully disordered, at high temperature, and isn't the crystal's.", "An elastically stable crystal can still have unstable vibrations.", "The remaining notes are on the crystal's structure and ground state.", "In a wide-gap oxide of Ti, V, Nb, Ta, Mo or W, the gap in r²SCAN is typically 0 to 15% below the measured edge of absorption, by our tests."], "structure": {"cell": {"a": 7.506, "b": 6.589, "c": 7.46}, "sites": [["Li", "4a", 0, 0, 0], ["Ti", "4c", 0.1641, 0.25, 0.2756], ["As", "4c", 0.3734, 0.25, 0.8694], ["O", "4c", 0.0627, 0.25, 0.5099], ["O", "4c", 0.1888, 0.25, 0.9993], ["O", "4c", 0.3845, 0.25, 0.3348], ["O", "8d", 0.126, 0.5459, 0.2352]], "relaxed_in": "r²SCAN", "starting_structure": "a calculated one from the Materials Project"}, "values": {"bulk_modulus_GPa": 101, "shear_modulus_GPa": 54.1, "young_modulus_GPa": 138, "poisson_ratio": 0.27, "elastically_stable": true, "elastic_constants_GPa": {"C11": 133, "C12": 65.5, "C13": 63.4, "C22": 253, "C23": 77.0, "C33": 148, "C44": 61.9, "C55": 68.8, "C66": 41.1}, "density_g_per_cm3": 3.78, "hydrostatic_bulk_modulus_GPa": 97.1, "bulk_modulus_bounds_GPa": [97.1, 105], "shear_modulus_bounds_GPa": [51.9, 56.2], "universal_anisotropy_index": 0.5, "bulk_over_shear_modulus": 1.87, "young_moduli_along_x_y_z_GPa": [101, 203, 109], "linear_compressibilities_along_x_y_z_per_TPa": [4.96, 1.5, 3.84], "longitudinal_sound_speed_km_per_s": 6.77, "transverse_sound_speed_km_per_s": 3.78, "mean_sound_speed_km_per_s": 4.21, "debye_temperature_K": 555, "minimum_lattice_thermal_conductivity_W_per_m_K": 1.6}, "ground_state": {"method": "r²SCAN", "program": "dft", "energy_above_hull_meV_per_atom": 0, "magnetic_order": "none"}, "run_times": {"this_property": ["r²SCAN relaxation in a fixed cell for the elastic constants, 7 runs (32 atoms, 54 k-points): from 12 s (2 steps) to 30 s (7 steps) on 16 vCPUs (AMD EPYC), summing to 2.8 min."]}}